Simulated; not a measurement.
{"formula": "Mn(BH4)2", "space_group": "I4_1/acd", "property": "altermagnetism and spin splitting", "method": {"name": "r²SCAN", "program": "dft", "known_error": "Its classing of a given order agreed with a second analysis for all 137 antiferromagnets in our tests, and r²SCAN overstated the largest splitting by 40% in the one metal that we set against photoemission (Yang et al., arXiv:2405.12575)."}, "notes": ["These values belong to the calculated collinear order, which may well not be the real one, and another order would have others.", "In the calculated order, spins are opposed in half of the Mn–Mn pairs at 4.89 Å and in all at 5.43 Å. The real crystal's pattern can be another.", "The remaining notes are on the crystal's structure and ground state.", "r²SCAN can choose the wrong magnetic order, or give one to a crystal that really has none."], "caution": "The crystal's structure or ground state is in some doubt; see the notes after the results.", "values": {"is_altermagnet": true, "largest_spin_moment_within_a_sphere_μB": 3.97, "wave_type": "g", "mean_splitting_in_the_top_1_eV_of_filled_states_eV": 0.011, "mean_splitting_in_the_bottom_1_eV_of_empty_states_eV": 0.01, "largest_splitting_in_those_filled_states_eV": 0.078, "is_clearly_below_other_sorts_of_order": false, "best_other_order_less_best_altermagnet_meV_per_magnetic_atom": 0.1}, "structure": {"origin_choice": 2, "cell": {"a": 7.684, "c": 12.105}, "sites": [["Mn", "8a", 0, 0.25, 0.375], ["B", "16e", 0.0213, 0, 0.25], ["H", "32g", 0.0742, 0.0071, 0.831], ["H", "32g", 0.115, 0.1271, 0.2377]], "relaxed_in": "r²SCAN", "starting_structure": "a calculated one from the Materials Cloud three-dimensional crystals database, as copied in the data set Massive Atomic Diversity"}, "ground_state": {"method": "r²SCAN", "program": "dft", "energy_above_hull_meV_per_atom": 0, "magnetic_order": "antiferromagnetic"}, "notes_on_the_results": {"notes": ["It is an altermagnet, of g-wave type. No translation or inversion takes one spin's atoms to the other's, but a twofold rotation does. So the two spins' bands are split, with a sign that changes across four surfaces through Γ. Of the orders that were searched, the best that isn't an altermagnet lies within 0.5 meV per Mn of it, which is too close to rank. An order that alternates from cell to cell is no altermagnet. For each of the 3 distinct ways to double the cell, the one that is most like this order was also run, with no atom moved from this order's own relaxed structure. The lowest of those, which alternates across the (101) planes, lies 9.6 meV per Mn higher. The energy that is given for the best other order counts the lowest of the doubled cells too.", "The splittings leave out spin–orbit coupling, and are between each band and the same band of the other spin at its k-point. A mean splitting is over a mesh of 251 k-points that is skewed to keep off the planes where symmetry allows no splitting. The largest splitting found in the top 1 eV of the filled states is 0.078 eV, between −0.54 and −0.46 eV from the valence top, at a point near k = (0.59, 0.18, 0.14). Bands are paired in order of energy, which understates a splitting where they cross. Here k is in the reciprocal axes of the conventional cell.", "The remaining notes are on the crystal's structure and ground state.", "Without a U, the gap in r²SCAN of a compound with moments on an open d shell can be several times too narrow."]}, "run_times": {"this_property": ["r²SCAN single point with band energies (44 atoms, 5×5×5 k-mesh, bands at 125 k-points, spin-polarised): 45 s on 16 vCPUs (Intel Xeon).", "r²SCAN single point, 4 runs (spin-polarised): from 6 s (44 atoms, 4×4×4 k-mesh) to 21 s (88 atoms, 32 k-points) on 16 vCPUs (AMD EPYC), summing to 65 s.", "Together these used 29 vCPU-minutes."]}}